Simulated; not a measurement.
{"formula": "Na2Al2SnS6", "space_group": "C2/m", "property": "electric field gradients and quadrupole couplings", "method": {"name": "r²SCAN", "program": "dft", "known_error": "In our tests on 74 crystals, 83 quadrupole couplings of various elements lay typically 10% from the measured ones, and within 25% four times in five, though small ones can be far off."}, "notes": ["The gradients are for atoms at rest. Vzz is the tensor's principal value of largest size. A coupling is the size of eQVzz/h, for the isotope's tabulated quadrupole moment Q (Stone, IAEA, INDC(NDS)-0833, 2021). A site's number counts its element's sites in the structure's order.", "Spin–orbit coupling is left out, which can move the gradients at and beside Sn. In our tests it moved some heavy elements' by next to nothing, and Bi's in Bi₂Se₃ by over half.", "The remaining notes are on the crystal's structure and ground state.", "The gap in r²SCAN is typically 20 to 30% too narrow, by our tests."], "values": {"sites": {"Na": {"Vzz_1e21_V_per_m2": -0.42, "asymmetry": 0.35, "isotope": "23Na", "quadrupole_coupling_size_MHz": 1.06, "highest_NQR_line_MHz": 0.539}, "Al": {"Vzz_1e21_V_per_m2": 0.23, "asymmetry": 0.17, "Vzz_axis": "towards a neighbouring S", "isotope": "27Al", "quadrupole_coupling_size_MHz": 0.811, "highest_NQR_line_MHz": 0.242}, "Sn": {"Vzz_1e21_V_per_m2": -4.03, "asymmetry": 0.18}, "S1": {"Vzz_1e21_V_per_m2": 5.64, "asymmetry": 0.51, "isotope": "33S", "quadrupole_coupling_size_MHz": 9.47, "highest_NQR_line_MHz": 4.94}, "S2": {"Vzz_1e21_V_per_m2": 4.85, "asymmetry": 0.68, "isotope": "33S", "quadrupole_coupling_size_MHz": 8.15, "highest_NQR_line_MHz": 4.38}}}, "structure": {"cell": {"a": 6.175, "b": 10.771, "c": 7.042, "beta": 106.55}, "sites": [["Na", "4g", 0, 0.1632, 0], ["Al", "4h", 0, 0.331, 0.5], ["Sn", "2c", 0, 0, 0.5], ["S", "4i", 0.2799, 0, 0.2982], ["S", "8j", 0.2381, 0.174, 0.7036]], "relaxed_in": "r²SCAN", "starting_structure": "a calculated one from the Alexandria database"}, "ground_state": {"method": "r²SCAN", "program": "dft", "energy_above_hull_meV_per_atom": 18, "magnetic_order": "none"}, "notes_on_the_results": {"notes": ["By Löwdin's projections, Al's p orbital along the axis of Vzz holds 0.56 electrons, and the two across it 0.57 each on average. These counts move charge from anions to cations, so they compare only between sites with like neighbours, and to about 0.03 electron. In our tests an imbalance of under 0.2 electron followed the gradient poorly."]}, "run_times": {"this_property": ["r²SCAN single point with electric field gradients (11 atoms, 180 k-points): 22 s on 4 vCPUs (Intel Xeon).", "r²SCAN single point (11 atoms, 180 k-points): 33 s on 4 vCPUs (Intel Xeon).", "Together these used 3.7 vCPU-minutes."]}}